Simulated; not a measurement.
{"formula": "C10H8CoN2S2", "space_group": "C2/c", "property": "Bader charges", "method": {"name": "r²SCAN+rVV10, with Bader's analysis of the density", "program": "our DFT code", "known_error": "In our tests on over 100 crystals, our DFT code's and VASP's mean charges of an element differed by 0.01 e in the median, and by about 0.3 e at most, in perchlorates, where our DFT code's match a calculation with all the electrons."}, "notes": ["Sites are numbered by element in the order of the structure's list, and are given only where an element's atoms differ by 0.05 e or more.", "A Bader charge is not an oxidation state: in a salt it's usually smaller, and in an alloy it also counts how the atoms share the space.", "Our own script averages the atoms' charges, and gives any maximum of the density on a bond between two like atoms of a non-metal or metalloid to those atoms.", "The remaining notes are on the crystal's structure and ground state.", "Without a U, the gap in r²SCAN+rVV10 of a compound with moments on an open d shell can be several times too narrow.", "r²SCAN+rVV10 can choose the wrong magnetic order, or give one to a crystal that really has none."], "caution": "The crystal's structure or ground state is in some doubt; see the notes after the results.", "structure": {"cell": {"a": 10.443, "b": 10.743, "c": 9.808, "beta": 99.33}, "sites": [["N", "8f", 0.1449, -0.0103, 0.3195], ["H", "8f", 0.0927, 0.4703, 0.4362], ["H", "8f", 0.078, 0.1116, 0.1603], ["H", "8f", 0.2472, 0.2365, 0.7812], ["H", "8f", 0.228, 0.1149, 0.9884], ["Co", "4e", 0, 0.872, 0.25], ["C", "8f", 0.1499, 0.3406, 0.6048], ["C", "8f", 0.1629, 0.4484, 0.527], ["C", "8f", 0.1539, 0.0954, 0.2479], ["C", "8f", 0.2476, 0.3196, 0.7188], ["C", "8f", 0.2361, -0.0295, 0.4314], ["S", "8f", -0.0193, 0.2408, 0.9388]], "relaxed_in": "r²SCAN+rVV10", "starting_structure": "a measured one from the Crystallography Open Database"}, "values": {"mean_charges_e": {"N": -1.36, "H": 0.08, "Co": 1.06, "C": 0.17, "S": -0.31}, "charges_of_unlike_sites_e": {"C1": -0.17, "C2": 0.0, "C3": 0.49, "C4": 0.0, "C5": 0.5}, "mean_basin_volumes_Å3": {"N": 13.4, "H": 6.2, "Co": 12.2, "C": 10.8, "S": 30.3}}, "ground_state": {"method": "r²SCAN+rVV10", "program": "our DFT code", "energy_above_hull_meV_per_atom": 228, "magnetic_order": "antiferromagnetic"}, "notes_on_the_results": {"notes": ["The basins leave out 5% of the cell, where the density is under 0.001 electrons per bohr³.", "The remaining notes are on the crystal's structure and ground state.", "The crystal's relaxation moved far from the starting structure.", "Its volume ends 10% smaller and its cell's c ends 15% shorter than in the measured structure from which it began. The calculation leaves out thermal and zero-point expansion."]}, "run_times": {"this_property": ["Our DFT code, r²SCAN+rVV10 single point with Bader charges (92 atoms, 36 k-points, spin-polarised): 4.2 min on 16 vCPUs (Intel Xeon)."]}}